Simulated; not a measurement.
{"formula": "Y(OH)3", "space_group": "P6_3/m", "property": "point defect", "of": {"defect": "F on O's site"}, "method": {"name": "HSE06 supercell at one k-point, with the atoms held where r²SCAN left them after a search in PBEsol, and corrected for its size", "program": "VASP 6.6.1, with our DFT code for the band gap and the permittivities, and pydefect 0.10.1 for the correction"}, "notes": ["Charges from +1 to −1 were calculated, in a supercell of 84 atoms whose images lie 9.5 Å apart. There, at one mean-value k-point, away from Γ, VASP relaxed twelve defect structures with PBEsol, and then, with r²SCAN, the best at each charge that the defect held. A relaxation stops, often at its first step in the second functional, once it is predicted to gain under 4 meV more in the first or 8 meV in the second, and that gain is counted. One that runs out of steps may have up to 50 meV left. The size correction (after Kumagai and Oba) uses a static permittivity of 7 to 43 by axis.", "Only the nearest neighbours are listed, so longer bonds may be left out.", "The remaining notes are on the crystal's structure and ground state.", "The gap in r²SCAN is typically 20 to 30% too narrow, by our tests."], "caution": "Some of these results are doubtful; see the notes after them.", "structure": {"cell": {"a": 6.28, "c": 3.532}, "sites": [["Y", "2c", "1/3", "2/3", 0.25], ["O", "6h", 0.396, 0.0846, 0.25], ["H", "6h", 0.2767, 0.1381, 0.25]], "relaxed_in": "r²SCAN", "starting_structure": "a measured one from the Crystallography Open Database"}, "values": {"host_band_gap_eV": 5.55, "stable_charges": [1, -1], "transition_levels": [{"charges": "+1/-1", "above_valence_band_eV": 3.66, "below_conduction_band_eV": 1.89}]}, "ground_state": {"method": "r²SCAN", "program": "our DFT code", "energy_above_hull_meV_per_atom": 0, "magnetic_order": "none"}, "notes_on_the_results": {"notes": ["VASP then ran HSE06 on three of the defect's structures and on the perfect cell, with the atoms held. Those are the states that were stable in r²SCAN or might become so, and the hybrid hasn't tested any other charge. The valence-band top is the perfect cell's highest level, moved by r²SCAN's step from its k-point to the true top, and the gap of 5.6 eV is HSE06's by our DFT code.", "As the Fermi level rises through the gap, the defect's charge goes from +1 to −1. (+1/−1) lies 3.66 eV above the valence-band top and 1.89 eV below the conduction-band bottom. It takes more than one electron at once (negative U), and there the charge 0 lies 1.30 eV higher.", "Counting from the valence-band top, the study from r²SCAN's energies, in the same gap, has (+1/−1) at 3.53 eV.", "At a charge of +1, it has 3 H at 1.68 to 2.44 Å and 3 Y at 2.44 to 2.53 Å, where O had 3 H at 0.96 to 2.33 Å and 3 Y at 2.41 to 2.45 Å, and one H atom has moved 1.0 Å away from the defect's site. At a charge of −1, it has 5 H at 2.29 to 2.69 Å, 3 Y at 2.35 to 2.43 Å and 3 O at 2.63 to 2.75 Å, where O had 4 H at 0.96 to 2.77 Å, 3 Y at 2.41 to 2.45 Å and 3 O at 2.71 to 2.83 Å, and one H atom has moved 1.9 Å away from the defect's site.", "HSE06 often makes so wide a gap too narrow, by a few tenths of an eV or, in the widest, by over 2 eV, so levels may lie further from one edge or both than is given, and one just inside the true gap may be missed.", "The remaining notes are on the crystal's structure and ground state.", "Learned potentials relaxed some other structures of this formula and put them higher, and DFT didn't calculate them, so one may still be lower."], "on_the_method": {"known_error": "Twenty donors' levels were 0.13 eV from measured ones on average, but the eight deeper than 0.1 eV were 0.3 off and the worst 1.2."}}, "run_times": {"this_property": ["Our DFT code, r²SCAN single point (14 atoms, 112 k-points): 4 s on 4 vCPUs (Intel Xeon).", "Our DFT code, HSE06 single point (14 atoms, 54 k-points): 5 s on 16 vCPUs (Intel Xeon).", "Our DFT code, r²SCAN single point with band energies (14 atoms, 200 k-points, bands at 4 k-points): 6 s on 4 vCPUs (Intel Xeon).", "Our DFT code, r²SCAN DFPT Γ-point phonons, permittivity and Born charges with their ground state (14 atoms, 112 k-points, further k-points of its own for the field's response): 14 s on 16 vCPUs (AMD EPYC).", "pydefect, finite-size charge corrections, 19 runs: 2 to 4 s each on 4 vCPUs (AMD EPYC), summing to 50 s.", "Its runs, timed or not, include those on the perfect crystal, and the semilocal search for the defect's structures."]}}